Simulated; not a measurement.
{"film": "amorphous In–Ga oxide (In:Ga = 1:5)", "defect": "an oxygen vacancy", "method": "Plane-wave PAW DFT in VASP 6.6.1, with the potentials In_d, Ga_d_GW, Zn, O and H, at 450 eV, in a periodic amorphous cell of about 72 metal atoms, made self-consistent at the one k-point (¼, ¼, ¼). Each run begins with a rough one in PBEsol, which in a charged cell gives a BRMIX warning, as it starts from neutral atoms. Every run is a single point at a structure that r²SCAN relaxed in our DFT code, in a cell that a learned potential had quenched. A defect's structure is a minimum from a search about one site. It needn't be the lowest there, nor its charge the stable one. The cell has one defect for about 100 O, and a uniform background cancels any charge. Its O are matched to the perfect film's by the least movement, which also names any vacant site, and a distance from the defect is from the nearest of that site and its H. r²SCAN and LAK are meta-GGAs, and HSE06 is a screened hybrid. A quadrupole coupling, as NMR sees it, is C_Q = eQV_zz/h, where V_zz is the largest principal value in size of the electric field gradient at the nucleus, with the atoms at rest and no spin. η is that tensor's asymmetry, from 0 to 1, and near 1 the sign of C_Q means little. Q is 2.85783 for ²H, −25.58 for ¹⁷O, 772 for ¹¹⁵In, 107 for ⁷¹Ga and 122 for ⁶⁷Zn, in mb (Pyykkö, Mol. Phys. 116, 1328, 2018), the last good to 8%. The cores are frozen, so their polarisation is left out. The atoms described are any H, any hydroxyl's O, the nearest metal to any H on metal and, where electrons are trapped, the nearby metal or pair of metals whose spheres gain most s electrons in r²SCAN. Beside an H, those must also match the metals that hold the electrons in our DFT code. If that leaves no O or no metal, the most changed one is added, which is that within 4 Å whose 1s level the defect moves most, up or down. In, Ga and Zn count as bonded to O within 2.65, 2.35 and 2.5 Å, and to H within 2.45, 2.2 and 2.25, and H to O within 1.3.", "film's_making": "The film is modelled by 8 cubic, periodic and stoichiometric cells of 180 atoms, with no surface and no hydrogen of their own. A learned potential cooled each from a melt, at 10 K/ps from 1,900 to 700 K, at no pressure. r²SCAN relaxed the cells to zero pressure, though a cube keeps a shear stress of about 1 GPa, and aged them: it put a vacancy (neutral, and +2) or a proton at each O, or a hydride beside each metal atom, relaxed, undid that and relaxed again, and kept any form that was over 0.04 eV lower with no O–O or metal–metal bond. A wider search can still find lower ones. A sputtered or ALD film isn't made so, and its structure may differ.", "known_errors": "Against PySCF's r²SCAN with all electrons in 11 small molecules, the gradients at In, Ga and Zn were on average 10 to 12% too small with the usual potentials, and 2 to 4% with semicore ones, which free the next s and p shells. With either they were about 4% too small at O, and 3% too large at H. In four cells of amorphous InGaZnO₄, semicore potentials raised In's by 10%, Ga's by 9% and Zn's by 4%. No value here is corrected for that. In five defects' cells with the usual potentials, a cutoff of 600 eV or four k-points moved an element's in r²SCAN by under 1% on average. No larger cell was tried, and no second code has repeated a film.", "lab_check": "Against seven measured couplings of Zn, Ga and O in crystalline oxides and hydroxides, r²SCAN's median miss was 20%, which misses our bar of 15%, LAK's 20% and HSE06's 18%. r²SCAN's were 20 to 26% too small at three Ga, 43% at the one Zn, and up to 17% too large at three O. With semicore potentials, which we tried afterwards, its median miss was 18%. We found none at In or H, or in a film.", "series": "Quadrupole couplings: oxygen vacancies in amorphous In–Ga oxide (In:Ga = 1:5)", "cell": {"name": "cell 3, site 161", "atoms_with_no_defect": "In12 Ga60 O108", "side_Å": 13.06, "film's_density_g/cm³": 5.5}, "charge": "0", "metals_about_the_vacant_site_in_the_perfect_film": "Ga3", "atoms_within_4_Å_of_the_defect_or_described_below,_by_their_numbers_in_this_cell,_xyz_in_Å": "the vacant site: 0.00 0.00 0.00; Ga 46: 0.93 -1.05 0.21; Ga 18: -0.47 0.88 1.23; O 132: 0.03 -2.26 -0.93; Ga 70: -1.17 -1.41 -2.07; O 106: -0.46 2.66 0.64; O 80: 0.86 1.14 2.52; O 81: 0.34 2.03 -2.10; O 157: -2.12 0.18 -2.06; O 168: 2.50 -1.33 -0.95; O 129: 1.23 -2.02 1.87; Ga 56: 0.89 2.99 -0.56; O 112: -1.72 -2.09 1.70; O 78: -1.70 0.52 2.66; O 109: 0.46 -0.78 -3.10; Ga 64: -1.55 1.90 -2.29; O 91: -2.71 -2.12 -1.14; O 148: 3.24 -0.18 1.63; O 122: -3.59 0.14 0.71; In 11: 2.72 1.84 1.72; Ga 21: 1.97 -1.75 -2.71; O 83: 2.68 2.78 -0.24; Ga 31: -0.30 -2.71 2.76; Ga 60: -3.01 -0.88 2.29", "about_this_form": ["The perfect film here is a lower form of the cell, to which the search for this defect led."], "nuclei": [{"nucleus": "¹⁷O of atom 132", "is": "the most changed O within 4 Å", "neighbours_(and_how_many_O_each_metal_has)": "Ga at 1.86 Å (5 O), Ga at 1.89 Å (3 O), In at 2.11 Å (5 O)", "from_the_defect_Å": 2.44, "in_the_perfect_film": "Ga at 1.89 Å (5 O), Ga at 1.93 Å (5 O), In at 2.05 Å (5 O)", "moved_from_there_Å": 0.35, "in_the_perfect_film_in_r²SCAN": {"C_Q_MHz": 4.55, "η": 0.24}, "C_Q_MHz": {"r²SCAN": 5.7, "LAK": 5.46, "HSE06": 5.81}, "η": {"r²SCAN": 0.16, "LAK": 0.15, "HSE06": 0.15}}, {"nucleus": "⁷¹Ga of atom 46", "is": "a metal with a share of the trapped electrons", "neighbours": "O at 1.89, 1.95 and 1.98 Å; nearest metal Ga at 2.59 Å", "from_the_defect_Å": 1.41, "in_the_perfect_film": "O at 1.90, 1.91, 1.91, 1.93 and 2.09 Å; nearest metal Ga at 2.89 Å", "moved_from_there_Å": 0.52, "s_electrons_gained_in_r²SCAN": 0.14, "in_the_perfect_film_in_r²SCAN": {"C_Q_MHz": 10.0, "η": 0.69}, "C_Q_MHz": {"r²SCAN": -20.8, "LAK": -22.3, "HSE06": -21.7}, "η": {"r²SCAN": 0.68, "LAK": 0.64, "HSE06": 0.66}}, {"nucleus": "⁷¹Ga of atom 18", "is": "a metal with a share of the trapped electrons", "neighbours": "O at 1.86, 1.88 and 1.92 Å; nearest metal Ga at 2.59 Å", "from_the_defect_Å": 1.59, "in_the_perfect_film": "O at 1.85, 1.85, 1.86 and 1.87 Å; nearest metal Ga at 2.98 Å", "moved_from_there_Å": 0.32, "s_electrons_gained_in_r²SCAN": 0.07, "in_the_perfect_film_in_r²SCAN": {"C_Q_MHz": -12.6, "η": 0.88}, "C_Q_MHz": {"r²SCAN": 10.8, "LAK": 11.5, "HSE06": 11.4}, "η": {"r²SCAN": 0.79, "LAK": 0.92, "HSE06": 0.8}}], "other_atoms_within_4_Å": {"columns": "the atom (and its neighbours), its distance from the defect in Å, C_Q in MHz in the perfect film in r²SCAN, the same here in r²SCAN, LAK and HSE06, and η here in r²SCAN", "rows": ["Ga 70 (5 O) 2.76 23.1 20.3 20.4 21.0 0.65", "O 106 (InGa2) 2.77 4.14 4.90 4.73 5.02 0.33", "O 80 (InGa2) 2.89 4.71 4.68 4.40 4.88 0.91", "O 81 (Ga3) 2.94 6.35 5.94 5.60 6.09 0.73", "O 157 (Ga3) 2.96 3.61 4.04 3.78 4.21 0.80", "O 168 (Ga3) 2.99 5.94 6.59 6.17 6.80 0.15", "O 129 (Ga3) 3.02 4.46 4.88 4.59 5.07 0.18", "Ga 56 (4 O) 3.17 -17.2 -16.7 -16.9 -17.6 0.60", "O 112 (InGa2) 3.20 5.58 5.29 4.97 5.51 0.21", "O 78 (InGa2) 3.20 3.96 4.33 4.08 4.49 0.38", "O 109 (Ga3) 3.23 5.10 4.50 4.21 4.62 0.39", "Ga 64 (4 O) 3.36 -15.5 -14.2 -14.2 -14.5 0.79", "O 91 (InGa2) 3.63 5.07 5.27 4.94 5.48 0.44", "O 148 (InGa2) 3.63 4.29 -3.54 -3.44 -3.62 0.32", "O 122 (Ga3) 3.66 5.39 5.90 5.61 6.03 0.29", "In 11 (6 O) 3.71 97 108 108 113 0.50", "Ga 21 (4 O) 3.77 16.0 13.2 13.2 13.6 0.34", "O 83 (InGa2) 3.87 4.30 4.20 3.98 4.28 0.91", "Ga 31 (5 O) 3.88 -14.1 15.3 15.4 15.7 0.87", "Ga 60 (5 O) 3.88 8.7 6.8 6.8 7.0 0.40"]}, "run_times": ["r²SCAN ground state, with core levels and field gradients, in VASP, 2 runs (179 to 180 atoms): 781 to 785 s each on 16 vCPUs (AMD EPYC).", "LAK ground state, with core levels and field gradients, in VASP (179 atoms): 696 s on 16 vCPUs (Intel Xeon).", "HSE06 ground state, with core levels and field gradients, in VASP (179 atoms): 3,544 s on 16 vCPUs (AMD EPYC)."]}